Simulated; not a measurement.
{"formula": "Sc3MgRu4", "space_group": "R-3m", "property": "orbital make-up of the electronic states", "method": {"name": "r²SCAN, with Löwdin's projections of the states", "program": "our DFT code", "known_error": "In our tests on 61 crystals, our DFT code and VASP agreed within 0.05 eV on a centre and 1 point on a share nine times in ten, but another choice of orbitals often changes a share by 10 to 60% of itself, and typically moves a centre by 0.1 eV, or by 0.3 for an early metal's d and 0.7 for a metal's p."}, "notes": ["Our DFT code projects the states on free atoms' orbitals, made orthogonal by Löwdin's method, and our own script averages over energy, so counts and shares are approximate.", "A shell's centre is the mean energy of the middle 80% of its filled states, over all its element's atoms, and its marks are the means around their 10% and 90% points. Its count includes its share of the bonds, so a formally empty shell has one too.", "Energies are from the Fermi level, and states are counted down to −12 eV, or −17 for Sc 3d. A shell may have gaps between its marks, so its centre is a mean and needn't be a level. Weight in a distant band can pull a mark far out, and the centre too.", "Densities of states are of both spins, and are converged to about 5%, except beside narrow peaks and in dips. Those at the Fermi level are averaged over about 0.1 eV, so beside a steep edge they take in its tail.", "The rest of the states lies in shells that aren't named, such as most elements' outer s, or in no orbital, as between the atoms. Most metals' empty p shells aren't projected on, so their neighbours' counts and shares take in part of that weight.", "The d shell of Sc is wide enough to take in part of the neighbours' states, so its weight in the filled states and at the Fermi level can be too high."], "values": {"filled_shells": {"Sc 3d": {"electrons_per_atom": 1.8, "centre_eV": -1.84, "lower_mark_eV": -3.3, "upper_mark_eV": -0.5}, "Ru 4d": {"electrons_per_atom": 7.6, "centre_eV": -1.62, "lower_mark_eV": -3.0, "upper_mark_eV": -0.4}}, "states_at_the_fermi_level_per_eV_per_atom": 0.86, "mean_states_per_eV_per_atom_in_ranges_from_the_fermi_level": {"−1.5 to 0 eV": 1.5, "−0.3 to 0 eV": 1.05, "0 to 0.3 eV": 0.7, "0 to 1.5 eV": 0.41}, "shares_at_the_fermi_level_percent": {"Ru 4d": 72, "Sc 3d": 12, "the rest": 16}, "states_at_the_fermi_level_per_eV_per_atom_of_its_element": {"Sc 3d": 0.28, "Ru 4d": 1.23}}, "structure": {"cell": {"a": 4.49, "c": 21.923}, "sites": [["Sc", "3a", 0, 0, 0], ["Sc", "6c", 0, 0, 0.2479], ["Mg", "3b", 0, 0, 0.5], ["Ru", "6c", 0, 0, 0.125], ["Ru", "6c", 0, 0, 0.375]], "relaxed_in": "r²SCAN", "starting_structure": "a calculated one from the Alexandria database"}, "ground_state": {"method": "r²SCAN", "program": "our DFT code", "energy_above_hull_meV_per_atom": 88, "magnetic_order": "none"}, "notes_on_the_results": {"notes": ["Within 1.5 eV of the Fermi level the density of states, per eV and atom and averaged over about 0.1 eV, is highest (1.91) at −0.90 eV. Within 1.5 eV of the Fermi level it is lowest (0.070) at +1.45 eV."]}, "run_times": {"this_property": ["Our DFT code, r²SCAN single point with density of states (8 atoms, 9×9×9 k-mesh, 17×17×17 k-mesh for the density of states): 35 s on 16 vCPUs (Intel Xeon)."]}}